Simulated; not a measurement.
{"what": "Modifying a surface, as before an etch: N replaced by 3 Br, on a rearranged form of bare β-Si₃N₄(0001)", "coverage": "3 exchanges in the cell, which is 2.0 per nm², or 1 for each (1×1) cell of the unreconstructed face", "series": "The coverage changes, through 1, 2, 3, 4 and 6 in the cell.", "method": "Plane-wave PAW DFT in our DFT code, with a smooth cutoff centred on 570 eV, a Γ-centred 2×2 mesh, a dipole correction, and Gaussian smearing of 0.02 eV, extrapolated to zero. Slabs and gases were relaxed in r²SCAN+rVV10. RPBE, rev-vdW-DF2 and HSE06 are single points on the r²SCAN+rVV10 structures and lattice, and of those only rev-vdW-DF2 has dispersion. The cell keeps the untreated lattice, so a modified layer can be strained. Energies have no zero-point, thermal or spin–orbit terms, and none is a barrier. Each slab's energy had a search for lower electronic states, spin-polarised ones included (a lighter one in HSE06). Each gas is the lowest of a few shapes, in each functional's own lowest spin, which needn't be the measured ground state.", "starting_surface": "H₁₈N₆₀Si₄₅, over 149.9 Å². The slab was cut from the bulk crystal, with five atomic planes. Its lowest layers are held at the bulk's places, and their cut bonds are capped with H. Its top was annealed with the learned potential PET-MAD-S 1.6, and r²SCAN+rVV10 then chose among several forms. This is the cleaved face, whose threefold Si and twofold N atoms have states in the gap. The crystal's own narrow channels run straight through the slab, to its held back. All that, and any count in its name, describes the surface as it was first made. A further search with nothing added, on learned potentials and then in DFT, found a rearranged form, which is the start here. Its energy against the first, in eV a cell, is -1.51 in r²SCAN+rVV10, -1.93 in RPBE and -1.71 in rev-vdW-DF2. Back bonds broken: 3 Si–N. New ones: 9 Si–N. Pairs of tetrahedra that share an edge, which may be unusually reactive: 9, against 0 at first. Atoms other than H, N, O, S and halogens that lie over 1.2 Å from the first places that they best match: 3 Si (up to 2.2 Å). A real surface needn't have this form.", "search": "Basin hopping with short anneals, on the learned potentials PET-MAD-XS and PET-MAD-S (1.6), which have no spin, tried 13,300 structures, with the added atoms on the surface, in its bonds and beneath it. From the lowest, 200 more were tried on another learned potential. The lowest from a search that began on the surface as it was first made was a start and a candidate too. The lowest structures at a neighbouring coverage (after a further search) and with other added elements were also tried here, first on a learned potential. The surface's own atoms could move, but none was added or lost beyond the exchange, which fixes only the net composition. A structure didn't count if a molecule had come off, if two like added atoms had bonded, if one lay among the held atoms, or if it stood over 6 Å above the starting top. DFT calculated 11 of them and relaxed 2, with PET-MAD-S choosing the optimiser's steps. The lowest in this cell needn't be the real surface's form, nor one that it can reach.", "known_errors": "This surface's values haven't been checked against measurements. On elemental metals, r²SCAN+rVV10 overbound 14 measured adatoms by a mean 12% of their bonds (0.41 eV), and RPBE erred by 5%. Against nine measured enthalpies of reactions among main-group gases, the bare electronic energies were off by a mean 2% (0.16 eV) in r²SCAN+rVV10, 8% in RPBE, 5% in rev-vdW-DF2 and 2% in HSE06. Against four of tungsten's fluorides, which also lack spin–orbit coupling, r²SCAN+rVV10 overbound by a mean 7% (0.9 eV). Removal energies haven't been checked against measurements, and aren't etch rates. They can jump by several eV between coverages, with how well the hole heals. Of about 1,600 whose remaining atoms another calculation also reached, a fifth were over 10% lower with the rest in its lowest known form. RPBE's removal energies can be far below the others'. In one test each on Si, TiN and HfO₂, relaxing the slabs in RPBE at its own volume raised them by 1, 5 and 19% (up to 0.65 eV), which closed under a fifth of that difference. A second search, twice as hard and from another seed, ended over 0.05 eV a cell above or below the first in 3 of 78 plain overlayers, and in 33 of 76 rebuilt layers. Those 33 differed by a median 3% of the mean reaction energy (0.04 eV), and four by over 10%. On the same structures and one k-point, VASP differed from our DFT code by a mean 0.7% in both 173 reaction energies (0.01 eV) and 100 removal energies (0.03 eV). Lower structures can still have been missed. A rebuilt layer's shift of levels depends on the structure that its search ended in, which all the methods share. In 76 such layers a second search moved it by a mean 22% (0.24 eV) in r²SCAN+rVV10, and by up to 2 eV, with a change of sign. It moved 78 plain overlayers' shifts by a mean 4%, and seven of those by 0.05 to 0.5 eV.", "lowest_structure_in_r²SCAN+rVV10": "Back bonds broken in the cell, besides those of the atoms that were exchanged: 9. Added atoms that lie beneath a neighbour: 0. Atoms other than H, N, O, S and halogens that lie over 1.2 Å from the starting places that they best match: 5 Si (up to 1.7 Å). New bonds among the surface's own atoms: 9 Si–N. These changes count from the rearranged start. Of the back bonds of the surface as it was first made it breaks fewer (6), so some may only undo that rearrangement.", "reaction_energies_eV (negative is downhill)": [{"reaction": "N(surface) + 3 HBr(g) → 3 Br(surface) + NH₃(g)", "mean_from_the_starting_surface": {"r²SCAN+rVV10": -7.42, "RPBE": -5.86, "rev-vdW-DF2": -6.85, "HSE06": -6.87}, "methods_on_its_sign": "they agree", "mean_from_2_to_3_in_the_cell": {"r²SCAN+rVV10": -7.92, "RPBE": -6.32, "rev-vdW-DF2": -7.46, "HSE06": -7.22}}, {"reaction": "N(surface) + 3/2 Br₂(g) → 3 Br(surface) + 1/2 N₂(g)", "mean_from_the_starting_surface": {"r²SCAN+rVV10": -8.0, "RPBE": -6.48, "rev-vdW-DF2": -7.33, "HSE06": -7.39}, "methods_on_its_sign": "they agree"}], "taking_off_an_atom": {"about": "The energy to take one atom of the surface into the gas, alone or with ligands from within 5 Å. PET-MAD-S ranked up to 12 unlike atoms that have enough within that reach, mostly with only their own and the nearest others, and DFT relaxed what the easiest of those left behind. That had no further search, so each value is an upper bound on its reaction's energy in this cell. A lone atom was taken from a modified site. Bonds and moves are net changes, since a like atom can drop into the hole. Only these products were tried.", "from_this_surface": [{"leaves_as": "SiBr₄(g)", "its_unpaired_electrons_in_r²SCAN+rVV10": 0, "energy_eV": {"r²SCAN+rVV10": 9.57, "RPBE": 6.88, "rev-vdW-DF2": 8.84, "HSE06": 8.61}, "methods_on_the_sign": "they agree", "bonds_cut": {"Si–N": 3, "Si–Br": 3}, "its_ligands": "It had 1 of its 4 ligands, and took 3 from other atoms.", "atoms_tried": 3, "largest_move_of_the_rest_Å": 0.7}]}, "the_modified_layer": {"about": "All in r²SCAN+rVV10, as means over each group. For the surface's own atoms, two numbers are the values before and after the modification. Bonds are judged by distance. A back bond joins two of the starting surface's atoms, other than H and terminal groups, and counts as broken once it's 25% longer or another atom has gone into it. ICOHP (more negative for a stronger covalent bond, and not a bond energy) and the bond order ICOBI come from our DFT code's own, still provisional projection, and compare only between bonds of the same elements. Bader's charges are left out where their basins are in doubt. Löwdin's depend on the projection, and show only trends.", "added_atoms": [{"atoms": "9 Br, bonded to 1 Si", "height_over_those_Å": 1.92, "Bader_charge_e": -0.72, "Löwdin_charge_e": -0.17, "Br–Si": {"length_Å": 2.197, "ICOHP_eV": -7.11, "ICOBI": 0.92}}], "lowest_and_highest_added_atom_over_the_starting_top_Å": [1.29, 1.39], "mean_distance_to_the_nearest_like_added_atom_Å": {"Br": 3.68}, "the_surface's_atoms": [{"atoms": "9 Si, bonded to 1 Br of the added atoms", "rise_Å": 0.12, "Bader_charge_e": [3.09, 3.11], "change_of_Löwdin_charge_e": -0.13, "back_bonds_an_atom": {"before": 3.7, "kept": 2.7, "broken": 0.3, "lost_in_the_exchange": 0.7, "new": {"N": 0.3}}, "kept_back_bonds": {"to": "N", "length_Å": [1.771, 1.732], "ICOHP_eV": [-7.5, -7.93], "ICOBI": [0.774, 0.8]}}], "broken_back_bonds_in_the_cell": 9}, "levels_eV": {"about": "The edges are the highest filled and lowest empty levels on the mesh, from the vacuum over the top face. The whole slab's are often states of its untreated back, so the upper half's take only levels with a third or more of their weight above about the starting slab's middle, and can jump by 1 eV or more as a level crosses that share. They are a thin slab's, which may be surface states, and aren't the bulk's ionisation energy or electron affinity.", "edges": {"r²SCAN+rVV10": {"before": {"whole_slab": [-6.38, -3.11], "upper_half": [-6.38, -3.11]}, "after": {"whole_slab": [-6.95, -2.17], "upper_half": [-6.95, -2.17]}}, "HSE06": {"before": {"whole_slab": [-6.97, -2.82], "upper_half": [-6.97, -2.82]}, "after": {"whole_slab": [-7.58, -2.35], "upper_half": [-7.58, -1.83]}}}, "rise_of_the_vacuum_level_over_the_held_atoms'_potential": {"r²SCAN+rVV10": 0.27, "RPBE": 0.25, "rev-vdW-DF2": 0.18, "HSE06": 0.28}}, "other_structures": {"others_that_r²SCAN+rVV10_relaxed_to_within_0.01_to_0.2_eV_a_cell": 1}, "structure": {"about": "Relaxed in r²SCAN+rVV10, in Cartesian Å, and without its 60 deepest atoms.", "cell": [[13.158, 0.0, 0.0], [-6.579, 11.395, 0.0], [0.0, 0.0, 27.0]], "added": ["Br -2.52 8.71 10.87", "Br 6.87 1.05 10.87", "Br 2.23 1.63 10.87", "Br 10.71 1.30 10.81", "Br 8.93 5.27 10.81", "Br 0.10 4.83 10.81", "Br 7.02 8.56 10.78", "Br 3.90 4.83 10.78", "Br 2.23 9.40 10.77"], "others": ["Si 1.21 8.78 8.94", "Si 7.00 9.75 8.94", "Si 4.95 4.26 8.94", "Si 0.15 5.88 8.88", "Si 7.99 4.79 8.88", "Si 11.60 0.73 8.88", "Si -1.72 8.29 8.87", "Si 6.84 1.96 8.87", "Si 1.46 1.15 8.87", "N 1.41 7.04 8.78", "N 6.35 5.30 8.78", "N 5.39 10.45 8.78", "N 5.20 2.59 8.73", "N -0.36 9.39 8.73", "N -4.85 10.81 8.72", "N -1.45 6.58 8.66", "N 8.18 3.05 8.66", "N -0.16 1.76 8.66", "N -2.19 3.80 7.80", "N 4.39 7.60 7.78", "N -2.19 11.40 7.74", "Si -2.46 5.53 7.61", "Si 9.60 2.70 7.61", "Si -0.56 3.17 7.61", "N 0.31 4.72 7.60", "N 10.51 1.17 7.60", "N 8.91 5.51 7.60", "N -2.76 8.78 7.60", "N 6.93 0.82 7.60", "N 2.41 1.80 7.60", "Si 4.17 1.70 7.59", "Si -3.56 10.36 7.59", "Si -0.61 10.73 7.59", "Si 5.06 9.22 7.55", "Si 2.64 7.37 7.55", "Si 5.46 6.20 7.55", "N 2.15 9.05 7.51", "N 4.24 4.93 7.51", "N 6.76 8.80 7.51", "Si 8.14 6.04 6.10", "Si 10.44 0.23 6.10", "Si 1.16 5.13 6.10", "N 6.39 6.17 6.10", "N 4.62 10.05 6.10", "N 2.14 6.57 6.10", "Si 1.56 9.79 6.08", "Si 3.90 4.05 6.08", "Si 7.70 8.95 6.08", "N 8.78 2.67 6.07", "N -0.12 2.47 6.07", "N -2.08 6.25 6.07", "Si 1.62 2.27 6.07", "Si -2.78 7.87 6.07", "Si 7.74 1.26 6.07", "N -0.17 10.03 6.07", "N 4.55 2.44 6.07", "N -4.39 10.32 6.07", "N 8.71 7.61 5.94", "N 2.21 11.34 5.94", "N 2.23 3.84 5.94"]}, "second_code": {"method": "r²SCAN+rVV10 single points on the same structures, in our DFT code and in VASP (600 eV), in eV. Both use one k-point, so they compare the codes and aren't converged values.", "N(surface) + 3 HBr(g) → 3 Br(surface) + NH₃(g)": {"our DFT code": -7.42, "VASP": -7.43}, "taking off SiBr₄(g)": {"our DFT code": 9.56, "VASP": 9.63}}, "run_times": ["r²SCAN+rVV10 relaxation of the starting surface in our DFT code, with other functionals' single points, 2 runs (123 atoms): 472 to 1,099 s each on 16 vCPUs (AMD EPYC, Intel Xeon).", "r²SCAN+rVV10 relaxations of a gas in our DFT code, with other functionals' single points, 5 runs (2 to 5 atoms): 56 to 321 s each on 8 vCPUs (AMD EPYC, Intel Xeon).", "relaxations with the treatment undone, on the learned potential PET-MAD-S (1.6): 154 s on 16 vCPUs (AMD EPYC).", "HSE06 single points in our DFT code, from r²SCAN+rVV10's states, 2 runs (123 to 129 atoms): 32 to 56 s each on one H100.", "basin hopping on the learned potentials PET-MAD-XS and PET-MAD-S (1.6), 5 runs (129 atoms): 1,923 to 2,650 s each on 16 vCPUs (AMD EPYC).", "relaxations with a learned potential, and not DFT, 3 runs (129 atoms): 1 to 25 s each on one shared H100.", "r²SCAN+rVV10 relaxations of a coverage's candidates in our DFT code, with other functionals' single points (129 atoms): 847 s on 16 vCPUs (AMD EPYC).", "r²SCAN+rVV10 relaxations of the surfaces that products leave behind, in our DFT code, with other functionals' single points (124 atoms): 1,584 s on 16 vCPUs (Intel Xeon).", "single point with r²SCAN+rVV10 in our DFT code, 3 runs (123 to 129 atoms): 81 to 130 s each on 16 vCPUs (Intel Xeon)."]}